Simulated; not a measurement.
{"formula": "La6SiSe3S2", "space_group": "C2/m", "property": "surface energy and work function", "of": {"face": "(0 0 1)", "terminations": ["half a plane of S, with La at 0.76 Å, Se at 1.37 Å and La at 1.99 Å beneath it as cut", "half a plane of S, with La at 0.75 Å, Se at 1.37 Å, La at 2.03 Å and Si at 2.78 Å beneath it as cut"]}, "method": {"name": "r²SCAN+rVV10 on a slab", "program": "dft", "known_error": "In our r²SCAN tests, work functions were 0.2 eV too low on average and up to 0.7 (37 faces of 16 crystals), and five elements' mean surface energies within 21% of measurement; compounds' are untested."}, "notes": ["The surface stress is rough: in our test on one face of a metal, it went from 0.8 to 1.9 N/m with the mesh and the thickness.", "The cut leaves half of one plane on each side, and a face that ends in a whole plane can have very different values.", "The slab's two sides differ, so its energy and stress are their means, and any pair of numbers is in the order of the terminations.", "The slab is bare and stoichiometric. A learned potential (PET-OMat) chose its cut and starting positions, from which r²SCAN+rVV10 relaxed it, with its middle held. A reconstruction may have been missed, and no other thickness was tried."], "structure": {"cell": {"a": 18.692, "b": 4.268, "c": 8.563, "beta": 104.11}, "sites": [["La", "4i", 0.1633, 0, 0.0901], ["La", "4i", 0.1697, 0, 0.5742], ["La", "4i", 0.4968, 0, 0.7561], ["Si", "2a", 0, 0, 0], ["Se", "2c", 0, 0, 0.5], ["Se", "4i", 0.3333, 0, 0.1693], ["S", "4i", 0.332, 0, 0.6654]], "relaxed_in": "r²SCAN+rVV10", "starting_structure": "a calculated one from the Alexandria database", "slab": {"atoms": 48, "thickness_A": 16.6, "surface_cell": {"a": 4.27, "b": 18.69, "gamma": 90.0}}}, "values": {"mean_surface_energy_J_per_m2": 1.2, "work_function_eV": [3.17, 3.0], "mean_tensile_surface_stress_averaged_over_directions_N_per_m": 0.4, "outer_atoms_move_out_from_slab_middle_A": [{"S": -0.21}, {"S": -0.18}]}, "ground_state": {"method": "r²SCAN+rVV10", "program": "dft", "energy_above_hull_meV_per_atom": 18, "magnetic_order": "none"}, "notes_on_the_results": {"notes": ["The cut breaks 10.0 La–Se (3.07 Å) and 7.5 La–S (2.94 to 2.99 Å) bonds per nm², for the two new faces together.", "Another cut of this face gives 1.19 J/m², as the mean of its two sides.", "Another cut of this face gives 1.28 J/m²."]}, "run_times": {"this_property": ["The learned potential PET-OMat, first guess at the structure, which DFT may not use (12 atoms): 12 s on 4 vCPUs (AMD EPYC).", "The learned potential PET-OMat, screening and relaxations of candidate slabs, 3 runs (at most 112 atoms): from 31 s (1 face) to 3.2 min (17 faces) on 16 vCPUs, summing to 4.7 min.", "r²SCAN+rVV10 relaxation in a fixed cell, 5 runs (cell with vacuum): from 25 s (24 atoms, 45 k-points, 5 steps) to 4.2 min (48 atoms, 18 k-points, 5 steps) on 16 vCPUs, summing to 8.4 min.", "r²SCAN+rVV10 single point, 9 runs: from 24 s (24 atoms, 91 k-points, cell with vacuum) to 4.0 min (48 atoms, 39 k-points, cell with vacuum) on 16 vCPUs, summing to 15 min.", "Together these used 7.5 vCPU-hours.", "These runs were for 5 cuts of its faces together."]}}